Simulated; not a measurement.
{"formula": "FeTiO3", "space_group": "Cc", "property": "band gap", "method": {"name": "HSE06, without phonons or spin–orbit coupling", "program": "dft", "known_error": "In our tests on 44 magnetic insulators of 3d metals, HSE06 missed the measured gap, mostly an edge of absorption, by 0.7 eV on average, and was usually too wide."}, "notes": ["HSE06's band edges were sought on its k-mesh, at points where the ground state's bands lie at or near their edges, and where its own levels pointed to a narrower gap. So a place that symmetry doesn't fix is usually taken from those bands, and is only rough.", "Coordinates of k are in the reciprocal axes of the conventional cell.", "The remaining notes are on the crystal's structure and ground state.", "The measured crystal that matches it was made under high pressure, and may be only metastable at normal pressure.", "A real form can lie above another if it is made at high pressure or temperature. DFT can also misrank two forms, as r²SCAN puts rutile above anatase, and hcp Co above bcc.", "r²SCAN+U can choose the wrong magnetic order, or give one to a crystal that really has none.", "With a U, an order of the d orbitals can distort a crystal far more than it really does."], "caution": "The crystal's structure or ground state is in some doubt; see the notes after the results.", "structure": {"cell": {"a": 8.855, "b": 5.16, "c": 5.444, "beta": 122.16}, "sites": [["Fe", "4a", 0, 0.2461, 0], ["Ti", "4a", 0.2087, 0.2448, 0.6403], ["O", "4a", 0.1236, 0.4367, 0.833], ["O", "4a", 0.2498, 0.0687, 0.3311], ["O", "4a", 0.4432, 0.3692, 0.8179]], "relaxed_in": "r²SCAN+U (U = 2.5 eV on Fe and 1.4 eV on Ti)", "starting_structure": "a measured one from the Crystallography Open Database"}, "values": {"band_gap_eV": 2.22, "gap_type": "indirect", "valence_top_at": "zone-boundary point k = (0, 0, 0.5)", "conduction_bottom_at": "near k = (0.95, 0.4, −0.32)", "least_direct_gap_eV": 2.31, "least_direct_gap_at": "near k = (0.99, 0.22, −0.04)", "sizes_of_the_largest_moments_within_atomic_spheres_μB": {"Fe": 3.41}}, "measured": ["Measured on FeTiO3 (R-3): ordered moment 4 μB (for Fe, approximate, neutron diffraction).", "Measured on FeTiO3 (ilmenite, R-3): ordered moment 4 μB (for Fe)."], "ground_state": {"method": "r²SCAN+U", "program": "dft", "energy_above_hull_meV_per_atom": 25, "band_gap_eV": 1.72, "magnetic_order": "antiferromagnetic"}, "notes_on_the_results": {"notes": ["The remaining notes are on the crystal's structure and ground state.", "The crystal's relaxation began in space group R3c with 10 atoms in the primitive cell, and didn't keep that symmetry.", "The crystal lies 25 meV per atom above another structure of this formula, one from the Materials Project in space group P-1."]}, "run_times": {"this_property": ["HSE06 single point with band energies (10 atoms, 4×4×4 k-mesh, bands at 6 k-points, spin-polarised): 40 s on 16 vCPUs (AMD EPYC)."]}}